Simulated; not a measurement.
{"formula": "K2CaNb2O7", "space_group": "I4/mmm", "property": "refractive index and optical absorption", "method": {"name": "r²SCAN by independent particles, moved to HSE06's gap, without excitons, local fields, phonons or spin–orbit coupling", "program": "dft", "known_error": "In our tests on 54 crystals with direct gaps over 1.2 eV, it missed the refractive index measured below the gap by 3% on average, while Abbe numbers were about a quarter too high, and absorption near the edge was often only half the measured."}, "notes": ["The onsets share the error of HSE06's gap. In our tests on 25 oxides of early transition metals to which it gave 2 to 4 eV, HSE06 missed the measured gap, mostly an edge of absorption, by 0.4 eV on average, and was usually too wide.", "The remaining notes are on the crystal's structure and ground state.", "The gap in r²SCAN is typically 20 to 30% too narrow, by our tests."], "values": {"refractive_index_at_long_wavelengths": 2.01, "electronic_permittivity": 4.06, "refractive_index_at_589_nm": 2.07, "refractive_index_at_589_nm_by_polarisation": {"across c": 2.05, "along c": 2.11}, "birefringence_at_long_wavelengths": 0.063, "birefringence_at_589_nm": 0.061, "abbe_number": 25, "onset_of_direct_absorption_at_1_per_μm_eV": 4.19, "onset_above_band_gap_eV": 1.3, "onset_of_direct_absorption_at_10_per_μm_eV": 4.87, "direct_absorption_at_589_nm_per_μm": 0, "efficiency_of_an_ideal_solar_cell_0.5_μm_thick_by_direct_absorption_percent": 0.0}, "structure": {"cell": {"a": 3.968, "c": 21.575}, "sites": [["K", "4e", 0, 0, 0.1919], ["Ca", "2a", 0, 0, 0], ["Nb", "4e", 0, 0, 0.4045], ["O", "2b", 0, 0, 0.5], ["O", "4e", 0, 0, 0.3187], ["O", "8g", 0, 0.5, 0.0855]], "relaxed_in": "r²SCAN", "starting_structure": "a calculated one from the Alexandria database"}, "ground_state": {"method": "r²SCAN", "program": "dft", "energy_above_hull_meV_per_atom": 13, "magnetic_order": "none"}, "notes_on_the_results": {"notes": ["Every transition is moved up by 1.04 eV, which makes the least direct gap 3.47 eV, as in HSE06. The band gap in HSE06 is 2.89 eV, and without phonons nothing is absorbed between the two.", "The transition across r²SCAN's least direct gap, at Γ, is forbidden or nearly so: its Kane energy 2|p|²/m is under 0.01 eV. The first transition at that point whose mean Kane energy is 1 eV or more lies 0.74 eV higher.", "Direct absorption that is under 1 per μm, but can still matter in a thick piece, begins at the least direct gap of 3.47 eV.", "Some polarisation reaches 1 per μm at 4.18 eV, and at 5.13 eV all of them do, a spread of 0.94 eV. By axis, it is first reached at 4.18 eV across c and 5.13 eV along c.", "Up to 10 eV, the mean ε₂, smoothed by 0.1 eV, has peaks of 6.2 at 6.5 eV and 3.6 at 8.7 eV.", "Sunlight (AM1.5G) offers 2.5 mA/cm² above the band gap of 2.89 eV, of which a film 500 nm thick on a mirror, with no reflection at its front, absorbs 0.0 by direct transitions. With only the radiative loss of a perfect absorber with that gap, a film's efficiency would be 0.0%. With so indirect a gap a real film also absorbs with a phonon's help, as silicon does, and could be far more efficient."]}, "run_times": {"this_property": ["HSE06 single point with band energies (12 atoms, 64 k-points, bands at 3 k-points): 25 s on 16 vCPUs (Intel Xeon).", "r²SCAN single point with independent-particle optics (12 atoms, 100 k-points, 50-point k-mesh for the optics, 100 bands, k·p interpolation between the k-points): 59 s on 4 vCPUs (Intel Xeon).", "r²SCAN single point with independent-particle optics (12 atoms, 100 k-points, 1 k-point for the optics, 33 empty bands): 15 s on 4 vCPUs (Intel Xeon).", "Together these used 12 vCPU-minutes."]}}